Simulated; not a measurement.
{"formula": "Na3YBr6", "space_group": "P2_1/c", "property": "surface energy and band edges", "of": {"face": "(0 0 1)", "termination": "NaBr, with 2 Br at 1.79 Å beneath it as cut"}, "method": {"name": "r²SCAN+rVV10 on a slab", "program": "dft"}, "notes": ["The cut parts a slightly buckled plane of atoms, and a face that ends in the whole plane can have very different values.", "The cut breaks 14.8 Na–Br (2.97 to 3.27 Å) bonds per nm², for the two new faces together.", "The slab is bare and stoichiometric. A learned potential (PET-OMat) chose its cut and starting positions, from which r²SCAN+rVV10 relaxed it.", "The remaining notes are on the crystal's structure and ground state.", "The gap of a halide in r²SCAN+rVV10 is typically 25 to 35% too narrow, by our tests."], "caution": "Some of these results are doubtful; see the notes after them.", "structure": {"cell": {"a": 7.046, "b": 7.655, "c": 12.649, "beta": 122.91}, "sites": [["Na", "2a", 0, 0, 0], ["Na", "4e", 0.204, 0.0972, 0.7435], ["Y", "2d", 0.5, 0, 0.5], ["Br", "4e", 0.1058, 0.1786, 0.4288], ["Br", "4e", 0.2575, 0.688, 0.423], ["Br", "4e", 0.4077, 0.0574, 0.2574]], "relaxed_in": "r²SCAN+rVV10", "starting_structure": "a calculated one from the Materials Project", "slab": {"atoms": 20, "thickness_A": 10.6, "surface_cell": {"a": 7.05, "b": 7.65, "gamma": 90.0}}}, "values": {"surface_energy_J_per_m2": null, "ionisation_energy_eV": null, "electron_affinity_eV": null}, "ground_state": {"method": "r²SCAN+rVV10", "program": "dft", "energy_above_hull_meV_per_atom": 7, "magnetic_order": "none"}, "notes_on_the_results": {"notes": ["More than 3.5 Å below the face, neighbouring atoms move 1.1 Å against each other as the slab relaxes, so it may no longer be a piece of this crystal. So its figures are unreliable, and none is given as a value."], "on_the_method": {"known_error": "None applies, since it gives no value."}}, "run_times": {"this_property": ["The learned potential PET-OMat, first guess at the structure, which DFT may not use (20 atoms): 11 s on 4 vCPUs (AMD EPYC).", "The learned potential PET-OMat, screening and relaxations of candidate slabs, 3 runs (at most 128 atoms): from 84 s (1 face) to 7.8 min (15 faces) on 16 vCPUs, summing to 11 min.", "r²SCAN+rVV10 relaxation in a fixed cell, 7 runs (cell with vacuum): from 20 s (20 atoms, 9 k-points, 8 steps) to 64 s (60 atoms, 6 k-points, 7 steps) on 16 vCPUs (AMD EPYC), summing to 4.5 min.", "r²SCAN+rVV10 single point, 4 runs (20 atoms): from 14 s (3×3×3 k-mesh) to 27 s (9 k-points, cell with vacuum) on 4 vCPUs (AMD EPYC), summing to 70 s.", "r²SCAN+rVV10 single point, 9 runs (cell with vacuum): from 13 s (40 atoms, 4 k-points) to 25 s (60 atoms, 6 k-points) on 16 vCPUs (AMD EPYC), summing to 2.9 min.", "r²SCAN+rVV10 single point with band energies, 3 runs (60 atoms, 6 k-points, cell with vacuum): from 58 s (bands at 14 k-points) to 73 s (bands at 17 k-points) on 16 vCPUs (AMD EPYC), summing to 3.2 min.", "r²SCAN+rVV10 single point with band energies, 2 runs (20 atoms, bands at 1 k-point): 12 s (12 k-points) and 13 s (18 k-points) on 4 vCPUs (AMD EPYC).", "HSE06 single point with band energies (20 atoms, 12 k-points, bands at 3 k-points): 18 s on 16 vCPUs (AMD EPYC).", "HSE06 single point, 3 runs (40 atoms, 4 k-points, cell with vacuum): 61 to 69 s each on 16 vCPUs (AMD EPYC), summing to 3.2 min.", "Together these used 6.8 vCPU-hours.", "These runs were for 4 cuts of its faces together."]}}